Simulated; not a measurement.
{"formula": "Na3NO4", "space_group": "Pbca", "property": "refractive index and optical absorption", "method": {"name": "r²SCAN by independent particles, moved to HSE06's gap, without excitons, local fields, phonons or spin–orbit coupling", "program": "dft", "known_error": "In our tests on 54 crystals with direct gaps over 1.2 eV, it missed the refractive index measured below the gap by 3% on average, while Abbe numbers were about a quarter too high, and absorption near the edge was often only half the measured."}, "notes": ["The remaining notes are on the crystal's structure and ground state.", "The gap in r²SCAN is typically 20 to 30% too narrow, by our tests."], "values": {"refractive_index_at_long_wavelengths": 1.53, "electronic_permittivity": 2.34, "refractive_index_at_589_nm": 1.54, "refractive_index_at_589_nm_by_polarisation": {"along a": 1.54, "along b": 1.55, "along c": 1.54}, "birefringence_at_long_wavelengths": 0.003, "birefringence_at_589_nm": 0.003, "abbe_number": 63, "onset_of_direct_absorption_at_1_per_μm_eV": 6.81, "onset_above_band_gap_eV": 0.9, "onset_of_direct_absorption_at_10_per_μm_eV": 7.33, "direct_absorption_at_589_nm_per_μm": 0, "efficiency_of_an_ideal_solar_cell_0.5_μm_thick_by_direct_absorption_percent": 0.0}, "structure": {"cell": {"a": 8.546, "b": 9.542, "c": 9.055}, "sites": [["Na", "8c", 0.047, 0.105, 0.1232], ["Na", "8c", 0.12, 0.6481, 0.0396], ["Na", "8c", 0.1988, 0.113, 0.7414], ["N", "8c", 0.2088, 0.1197, 0.4001], ["O", "8c", 0.1016, 0.0198, 0.3568], ["O", "8c", 0.1334, 0.2368, 0.4546], ["O", "8c", 0.1933, 0.5657, 0.5074], ["O", "8c", 0.2024, 0.6585, 0.2788]], "relaxed_in": "r²SCAN", "starting_structure": "a calculated one from the Materials Project"}, "ground_state": {"method": "r²SCAN", "program": "dft", "energy_above_hull_meV_per_atom": 0, "magnetic_order": "none"}, "notes_on_the_results": {"notes": ["Every transition is moved up by 1.22 eV, which makes the least direct gap 5.91 eV, as in HSE06. That is also its band gap.", "The transition across r²SCAN's least direct gap, at Γ, is weak: its Kane energy 2|p|²/m is 0.01 eV, as a mean over polarisations (0.00 along a, 0.00 along b and 0.03 along c). That is summed over the 3 transitions within about 0.03 eV of the lowest. The first transition at that point whose mean Kane energy is 1 eV or more lies 1.28 eV higher.", "Direct absorption that is under 1 per μm, but can still matter in a thick piece, begins at the least direct gap of 5.91 eV.", "The polarisations' onsets lie close together: their spread, from where one reaches 1 per μm to where all do, is 0.07 eV.", "Up to 13 eV, the mean ε₂, smoothed by 0.1 eV, has peaks of 1.4 at 7.8 eV, 1.9 at 9.2 eV, 2.2 at 10.4 eV and 2.3 at 12.1 eV.", "The onsets share the error of HSE06's gap. In our tests on crystals other than halides to which it gave 4 to 6 eV, HSE06 missed 14 measured band gaps by 0.4 eV on average, nearly always too narrow, and 28 edges of absorption by as much, either way."]}, "run_times": {"this_property": ["HSE06 single point with band energies (64 atoms, 8 k-points, bands at 5 k-points): 57 s on 32 vCPUs (Intel Xeon).", "r²SCAN single point with independent-particle optics (64 atoms, 36 k-points, 393 bands, k·p interpolation between the k-points): 1.8 min on 16 vCPUs (Intel Xeon).", "r²SCAN single point with independent-particle optics (64 atoms, 36 k-points, 1 k-point for the optics, 110 empty bands): 61 s on 16 vCPUs (Intel Xeon).", "Together these used 76 vCPU-minutes."]}}